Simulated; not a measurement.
{"formula": "Ag4Bi2O5", "space_group": "Pnna", "property": "effective masses", "method": {"name": "r²SCAN without spin–orbit coupling or phonons, as the bare bands' conductivity masses, averaged over each edge's carriers at 300 K", "program": "The DFT code and BoltzTraP2 26.3.1", "known_error": "In our tests against HSE06 with spin–orbit coupling, r²SCAN's mean masses were 8% off for the electrons of 12 semiconductors and 13% off for the holes of nine, which were mostly too light."}, "notes": ["A carrier's mass is the harmonic mean over directions.", "The distance to the next band is the least at one k-point, among the states within 0.1 eV of the edge.", "Spin–orbit coupling on its heavy atoms can change the masses markedly.", "Coordinates of k are in the reciprocal axes of the conventional cell.", "The remaining notes are on the crystal's structure and ground state.", "r²SCAN puts Cu's and Ag's filled d levels too high, so such a compound's gap is typically 0.8 to 1.5 eV too narrow, and can close."], "structure": {"cell": {"a": 14.286, "b": 5.837, "c": 8.73}, "sites": [["Ag", "4c", 0.25, 0, 0.063], ["Ag", "4d", 0.748, 0.25, 0.25], ["Ag", "8e", 0.0794, 0.5111, 0.6427], ["Bi", "8e", 0.1115, 0.5039, 0.0845], ["O", "4c", 0.25, 0, 0.5631], ["O", "8e", 0.0443, 0.0537, 0.6271], ["O", "8e", 0.115, 0.636, 0.4186]], "relaxed_in": "r²SCAN", "starting_structure": "a measured one from the Crystallography Open Database"}, "values": {"electron_mass_mₑ": 1.3, "electron_masses_by_direction_mₑ": {"along b": 0.78, "along c": 2.0, "along a": 2.2}, "electron_density_of_states_mass_mₑ": 2.4, "effective_density_of_conduction_states_at_300_K_per_cm3": 9.5e+19, "conduction_bottom_at": "near k = (0.5, 0.36, 0.5)", "distance_to_the_next_conduction_band_eV": 0.0, "hole_mass_mₑ": 2.9, "hole_masses_by_direction_mₑ": {"along c": 1.9, "along a": 3.7, "along b": 3.8}, "hole_density_of_states_mass_mₑ": 6.3, "effective_density_of_valence_states_at_300_K_per_cm3": 3.9e+20, "valence_top_at": "zone-boundary point k = (0, 0.5, 0.5)", "distance_to_the_next_valence_band_eV": 0.0}, "ground_state": {"method": "r²SCAN", "program": "dft", "energy_above_hull_meV_per_atom": 6, "magnetic_order": "none"}, "notes_on_the_results": {"notes": ["Two bands meet at the valence top."]}, "run_times": {"this_property": ["r²SCAN single point with band energies, 6 runs (44 atoms, 12 k-points): from 33 s (bands at 24 k-points) to 9.8 min (bands at 201 k-points) on 16 vCPUs (AMD EPYC), summing to 24 min.", "r²SCAN single point with band energies (44 atoms, 12 k-points, bands at 2 k-points): 34 s on 4 vCPUs (AMD EPYC).", "BoltzTraP2, band interpolation and Boltzmann transport (44 atoms, 16 bands, 678 irreducible k-points): 26 s on 4 vCPUs (AMD EPYC).", "Together these used 6.4 vCPU-hours."]}}